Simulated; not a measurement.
{"formula": "SrCu3O4", "space_group": "Cmmm", "property": "electronic permittivity and Born charges", "method": {"name": "HSE06 perturbation theory, with the ions held, on the structure from r²SCAN, in its magnetic order", "program": "dft", "known_error": "In our tests of HSE06 on 15 magnetic insulators, beside four in which it gave no value or didn't finish, the electronic permittivity was typically 6% from the measured one, and no crystal's mean error was much over 10%, except in two compounds of Eu, whose values were 20 and 51% too high."}, "notes": ["The indices and the reflectance, at normal incidence, hold well below the gap and above the vibrations, and the polarisability is by Clausius and Mossotti's relation. A single permittivity is a mean over directions, and the single index and the reflectance follow from the mean electronic permittivity. The principal indices are listed lowest first, and the birefringence is their spread.", "Tensors have x along a and y in the plane of a and b, and a Born tensor is that of the atom at its site's listed position, with a row for each direction of the field. An element's sites are numbered in the structure's order.", "The structure's stability wasn't tested in HSE06.", "The remaining notes are on the crystal's structure and ground state.", "r²SCAN can choose the wrong magnetic order, or give one to a crystal that really has none."], "caution": "Some of these results are doubtful; see the notes after them.", "structure": {"cell": {"a": 5.469, "b": 10.918, "c": 3.56}, "sites": [["Sr", "2a", 0, 0, 0], ["Cu", "2c", 0.5, 0, 0.5], ["Cu", "4j", 0, 0.249, 0.5], ["O", "8q", 0.2525, 0.126, 0.5]], "relaxed_in": "r²SCAN", "starting_structure": "a calculated one, made by putting other elements into a structure from the Materials Project or the Crystallography Open Database and relaxing it with the learned potential PET-OMat"}, "values": {"electronic_permittivity": 4.38, "refractive_index": 2.09, "principal_refractive_indices": [1.744, 2.24, 2.253], "birefringence": 0.508, "reflectance_below_the_gap": 0.125, "electronic_polarisability_Å3_per_formula_unit": 13.4, "electronic_permittivity_tensor": [[5.02, 0, 0], [0, 5.07, 0], [0, 0, 3.04]], "born_charges_e": [{"site": "Sr", "mean": 2.62, "tensor": [[2.49, 0, 0], [0, 2.48, 0], [0, 0, 2.88]]}, {"site": "Cu1", "mean": 1.89, "tensor": [[2.32, 0, 0], [0, 2.84, 0], [0, 0, 0.51]]}, {"site": "Cu2", "mean": 1.78, "tensor": [[2.48, 0, 0], [0, 2.31, 0], [0, 0, 0.55]]}, {"site": "O", "mean": -2.02, "tensor": [[-2.44, 0.42, 0], [0.13, -2.48, 0], [0, 0, -1.12]]}]}, "ground_state": {"method": "r²SCAN", "program": "dft", "energy_above_hull_meV_per_atom": 27, "magnetic_order": "antiferromagnetic"}, "notes_on_the_results": {"notes": ["Where the gap without exact exchange is narrow or closed, as it is here, HSE06's electronic permittivity can be far off.", "The remaining notes are on the crystal's structure and ground state.", "Without a U, the gap in r²SCAN of a compound with moments on an open d shell can be several times too narrow."]}, "run_times": {"this_property": ["HSE06 single point (16 atoms, 45 k-points, spin-polarised): 43 s on 16 vCPUs (AMD EPYC).", "HSE06 DFPT permittivity and Born charges with their ground state (16 atoms, 45 k-points, spin-polarised): 17 min on 32 vCPUs (AMD EPYC).", "Together these used 9.2 vCPU-hours."]}}